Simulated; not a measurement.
{"material": "perovskite CaTiO₃ with 6 Y for Ca and 6 Al for Ti in 8 formula units, with its cations in a quasi-random order, stress-free", "wanted": "its permittivity, soft modes and gap, as a capacitor's dielectric", "series": ["perovskite ATiO₃ with 6 Y for A and 6 Al for Ti in 8 formula units, with its cations in a quasi-random order, stress-free: A changes", "perovskite CaTiO₃ with 6 M for Ca and 6 Al for Ti in 8 formula units, with its cations in a quasi-random order, stress-free: M changes", "perovskite CaTiO₃ with n times 1 Y for Ca and 1 Al for Ti, with its cations in a quasi-random order, stress-free: the share changes"], "method": "Plane-wave PAW DFT in VASP 6.6.1 (a patched build, r10), at 0 K and without spin, in a neutral periodic cell, Ca₂Y₆Ti₂Al₆O₂₄. It has a cutoff of 600 eV, mostly the GW potentials, a correction for Pulay stress, and 8 k-points, moved a quarter of a step off Γ. Its cations' order is the one in that cell whose pair correlations are nearest to a random alloy's. The learned potential PET-MAD searched for distortions from 34 shaken starts, and PBEsol relaxed its lowest 3 minima and went on from the lowest. As the cell repeats, its remaining Ca and Ti atoms form endless rows of sites under 4 Å apart. Each functional relaxed the atoms and the lattice itself, and went on downhill wherever a vibration at Γ was unstable, alone or with a strain, whose stiffness was taken from the learned potential. So only distortions with this cell's period were tried. Force constants are by central differences: along all 117 directions in PBEsol, and along the soft and polar ones (9 in r²SCAN+rVV10 and 9 in the LDA) in the others, with PBEsol's between the rest. Optical permittivities and Born charges are by perturbation theory, which VASP doesn't have for meta-GGAs. So each permittivity that is labelled r²SCAN+rVV10 has that functional's structure and forces, but PBEsol's optical part and Born charges on that structure. For fields of 1 MV/cm, the atoms are relaxed at fixed strain under the field's forces on their zero-field Born charges, with the symmetry that the field leaves. Gaps are on a finer mesh through Γ. A hybrid's is for the r²SCAN+rVV10 structure, as PBEsol's gap there plus the hybrid's change from it on a coarse mesh. The dielectric-dependent hybrid is PBE0 with its share of exact exchange set to 1 over PBEsol's mean optical permittivity there.", "definitions": "Permittivities are relative and at fixed strain, for one domain with classical ions at 0 K, and have no part from moving walls, hopping defects or carriers. a, b and c are the conventional axes of the ideal perovskite structure, as this cell deforms them. Where it shears them, values along a, b and c are along the three perpendicular directions that lie nearest to them. A mean is a third of the trace. A numerical range is for every force constant being 0.1 eV/Å² stiffer or softer, and a permittivity is given as over a value where a direction that carries a dipole is too flat to resolve. The permittivity between two fields is the change in electric displacement over the change in field, each applied to the relaxed cell. An axis's soft mode is the lowest transverse vibration that gives at least a tenth of the ions' permittivity along it, or else the one that gives most. Where several give about a tenth, a slight change in the forces can change which that is. A negative frequency is an imaginary one. A polar distortion is one that allows a polarisation which the ions on their ideal sites wouldn't, and may be only a dopant's off-centring. Shifts are from the nearest ideal sites, less the anions' mean shift. Their polarisation has no part from the electrons, and includes that of the atoms that move around a dopant or vacancy, which isn't ferroelectricity. Space groups hold within 0.012 Å, and coordinations are Hoppe's effective ones. A cell's framework is the bonds of the cations on Ti's sites, up to 1.3 times each one's mean length. The cell counts as its phase while it keeps most of the ideal framework's bonds, gains few others, and keeps roughly its shape, so it may be tilted, distorted, or rebuilt around a dopant.", "known_errors": ["Against measurements, where the first method is judged by marks that were set beforehand. In these checks alone, a cell with any polar distortion counts as having a 1/ε of 0, since none of the measured crystals is ferroelectric.", "1/ε of zirconates, hafnates, scandates and like perovskites at room temperature, in r²SCAN+rVV10, PBEsol and the LDA: 22 values are off by a mean 10%, 13% and 11%, or with signs −2.5%, −8% and −2.3% (mark 20%). That passes.", "1/ε between undoped oxides or their axes, in r²SCAN+rVV10, PBEsol and the LDA: 20 changes are off by 23%, 24% and 26% of their mean size (mark 50%); the sign is right in 20, 20 and 20 of 20 (mark 80%). That passes. Scored again afterwards, with each polar cell's own permittivity: 20 changes are off by 24%, 26% and 26% of their mean size; the sign is right in 20, 19 and 20 of 20.", "1/ε with doping or alloying, in rutile, perovskites and MgO, where Al in rutile has only a sign, in r²SCAN+rVV10, PBEsol and the LDA: 7 changes are off by 132%, 122% and 136% of their mean size (mark 50%); the sign is right in 8, 5 and 7 of 10 (mark 80%). That misses. Scored again afterwards, with each polar cell's own permittivity: 7 changes are off by 62%, 72% and 63% of their mean size; the sign is right in 8, 6 and 7 of 10.", "The permittivity in a field has no check against measurements for such oxides.", "Undoped oxides' soft modes at room temperature, in r²SCAN+rVV10, PBEsol and the LDA: 11 values are off by a mean 17%, 27% and 15%, or with signs −14%, −27% and −9% (mark 15%). That misses.", "Undoped oxides' lattice constants at room temperature, in r²SCAN+rVV10, PBEsol and the LDA: 12 values are off by a mean 0.2%, 0.3% and 1.2%, or with signs −0.2%, −0.3% and −1.2% (mark 0.5%). That passes.", "Undoped oxides' optical permittivity, which for the first method is PBEsol's on its structure, in r²SCAN+rVV10, PBEsol and the LDA: 7 values are off by a mean 15%, 16% and 15%, or with signs 15%, 16% and 15% (mark 10%). That misses.", "Undoped oxides' gaps, mostly optical ones, in HSE06, the dielectric-dependent hybrid, r²SCAN+rVV10, PBEsol and the LDA: 18 values are off by a mean 8%, 6%, 29%, 42% and 40%, or with signs −2.6%, 3.0%, −29%, −42% and −40% (mark 10%); 11 changes are off by 38%, 20%, 38%, 48% and 43% of their mean size (mark 50%); the sign is right in 10, 11, 10, 9 and 10 of 11 (mark 80%). That passes.", "Undoped CaTiO₃'s permittivity in r²SCAN+rVV10 is about 290 to 590 along its axes, against a measured 170 at room temperature (quoted by Železný and others).", "A ferroelectric cell's permittivity is that of one frozen domain. So a dopant or strain that makes it more polar can lower it here, and yet raise it at room temperature, by bringing the Curie point nearer. No such permittivity has a check against measurements.", "A finer k-mesh moved a soft mode's force constant by up to 0.1 eV/Å² in rutile, anatase and SrTiO₃, which is about 3% of a permittivity of 100, and 30% of one of 1,000. Equivalent axes can differ by as much. Four cases were repeated whole on finer meshes, which moved their gaps by under 1%.", "In the first 63 repeats in Quantum ESPRESSO, with other potentials, PBEsol's 1/ε differed by a median 3%. Soft crystals differed more: KTaO₃'s permittivity was about 330 here and 2,500 there, and BaO's 109 and 75.", "A doped cell is one arrangement, and not an average over them. So the arrangement, and the cell's shape, can decide the sign of a change, and of a trend with the share.", "The learned potential slightly favours polar forms. Of the first 135 cells that were searched again from another seed, two ended lower, by 1 and 4 meV per formula unit. "], "static_permittivity_along_a_b_c": {"r²SCAN+rVV10": [20.1, 24.2, 20.7], "PBEsol": [20.6, 25.5, 21.4], "LDA": [19.3, 23.1, 20.0]}, "mean_static_permittivity": {"r²SCAN+rVV10": 21.6, "PBEsol": 22.5, "LDA": 20.8}, "principal_static_permittivities": {"r²SCAN+rVV10": [19.4, 21.3, 24.2], "PBEsol": [19.7, 22.2, 25.5], "LDA": [18.5, 20.8, 23.1]}, "optical_permittivity_along_a_b_c": {"PBEsol on the r²SCAN+rVV10 structure": [4.54, 4.6, 4.63], "PBEsol": [4.52, 4.57, 4.61], "LDA": [4.51, 4.56, 4.6]}, "along b (the most polarisable axis in PBEsol)": {"static_permittivity's_numerical_range": {"r²SCAN+rVV10": [23.9, 24.5], "PBEsol": [25.2, 25.9], "LDA": [22.9, 23.4]}, "permittivity_between_fields_of_±1_MV_per_cm": {"r²SCAN+rVV10": 24.2, "PBEsol": 25.5, "LDA": 23.1}, "polarisation_gained_in_each_field_uC_per_cm2": {"r²SCAN+rVV10": [2.05, 2.05], "PBEsol": [2.17, 2.17], "LDA": [1.96, 1.96]}, "energy_stored_in_each_field_J_per_cm3": {"r²SCAN+rVV10": [1.03, 1.03], "PBEsol": [1.08, 1.08], "LDA": [0.98, 0.98]}}, "soft_mode_along_a_b_c_per_cm": {"r²SCAN+rVV10": [242, 209, 227], "PBEsol": [236, 202, 222], "LDA": [244, 211, 230]}, "its_share_of_the_ions'_permittivity": {"r²SCAN+rVV10": [0.16, 0.32, 0.14], "PBEsol": [0.13, 0.33, 0.13], "LDA": [0.11, 0.23, 0.15]}, "the_cell's_lowest_and_highest_optical_vibration_per_cm": {"PBEsol": [96, 773]}, "gap_eV": {"r²SCAN+rVV10": 3.46, "PBEsol": 3.12, "LDA": 3.14, "HSE06": 4.72, "dielectric-dependent hybrid": 5.18}, "dielectric-dependent_hybrid's_share_of_exact_exchange": 0.218, "space_group": {"r²SCAN+rVV10": "Pm, with a polar distortion", "PBEsol": "Pm, with a polar distortion", "LDA": "Pm, with a polar distortion"}, "a_b_c_A": {"r²SCAN+rVV10": [3.737, 3.712, 3.729], "PBEsol": [3.741, 3.711, 3.731], "LDA": [3.707, 3.679, 3.7]}, "angles_deg": {"r²SCAN+rVV10": [90.0, 91.3, 90.0], "PBEsol": [90.0, 91.6, 90.0], "LDA": [90.0, 91.6, 90.0]}, "volume_per_formula_unit_A3": {"r²SCAN+rVV10": 51.71, "PBEsol": 51.77, "LDA": 50.44}, "mean_polar_shift_of_Ti_along_a_b_c_A": {"r²SCAN+rVV10": [0.035, 0.0, -0.045], "PBEsol": [0.036, 0.0, -0.045], "LDA": [0.037, 0.0, -0.044]}, "polarisation_of_the_ions'_shifts_by_formal_charges_uC_per_cm2": {"r²SCAN+rVV10": 1.1, "PBEsol": 1.1, "LDA": 1.0}, "mean_angle_at_the_anions_that_join_octahedra_deg": {"r²SCAN+rVV10": 152.9, "PBEsol": 151.8, "LDA": 151.9}, "what_explains_them_in_r²SCAN+rVV10": {"by_element": {"Ca": {"mean_bond_A": 2.439, "shortest_bond_A": 2.282, "coordination": 7.5, "largest_shift_A": 0.3, "mean_PBEsol_born_charge_along_a_b_c_e": [2.76, 2.41, 2.56]}, "Y": {"mean_bond_A": 2.374, "shortest_bond_A": 2.244, "coordination": 7.6, "largest_shift_A": 0.32, "mean_PBEsol_born_charge_along_a_b_c_e": [3.81, 3.8, 3.97]}, "Al": {"mean_bond_A": 1.909, "shortest_bond_A": 1.876, "coordination": 6.0, "largest_shift_A": 0.03, "mean_PBEsol_born_charge_along_a_b_c_e": [3.23, 2.93, 3.21]}, "Ti": {"mean_bond_A": 1.938, "shortest_bond_A": 1.893, "coordination": 5.9, "largest_shift_A": 0.06, "mean_PBEsol_born_charge_along_a_b_c_e": [4.85, 6.39, 5.22]}, "O": {"largest_shift_A": 0.58, "mean_PBEsol_born_charge_along_a_b_c_e": [-2.39, -2.41, -2.44]}}, "framework's_bonds": {"ideal": 48, "lost": 0, "new": 0}, "valence_edge": {"over_the_mean_potential_at_the_oxygen_cores_eV": 121.82, "elements'_shares": {"O": 0.91, "Y": 0.06}}, "conduction_edge": {"over_the_mean_potential_at_the_oxygen_cores_eV": 125.28, "elements'_shares": {"Ti": 0.83, "O": 0.15}}}, "changes": {"from": "perovskite CaTiO₃, stress-free", "1000 over the mean static permittivity": {"r²SCAN+rVV10": 44.2, "PBEsol": 44.3, "LDA": 42.9, "methods_agree_on_the_sign": "yes", "note": "In PBEsol this change is only an estimate, since a direction in the cell that it's compared with is too flat to resolve. With a force constant of 0.02 eV/Å² there, 1000 over that cell's permittivity is 0.2, but it could be from 0 to 0.9."}, "the permittivity between fields of ±1 MV/cm along the most polarisable axis": {"r²SCAN+rVV10": -166.8, "PBEsol": -182.5, "LDA": -125.9, "methods_agree_on_the_sign": "yes"}, "the gap, in eV": {"r²SCAN+rVV10": 0.62, "PBEsol": 0.69, "LDA": 0.72, "HSE06": 0.75, "dielectric-dependent hybrid": 1.32, "methods_agree_on_the_sign": "yes"}}, "r²SCAN+rVV10_structure": {"cell_A": [[7.473, 0.0, -0.084], [0.0, 7.424, 0.0], [-0.084, 0.0, 7.457]], "fractional_positions": {"Ca": "0.9922 0.0000 0.0164; 0.0263 0.5000 0.9713", "Y": "0.9717 0.0000 0.5324; 0.0418 0.5000 0.4912; 0.4590 0.0000 0.0105; 0.4757 0.0000 0.5351; 0.5202 0.5000 0.9690; 0.5101 0.5000 0.4742", "Al": "0.2493 0.2504 0.2482; 0.2472 0.2506 0.7531; 0.2493 0.7496 0.2482; 0.2472 0.7494 0.7531; 0.7505 0.2499 0.7506; 0.7505 0.7501 0.7506", "Ti": "0.7546 0.2500 0.2443; 0.7546 0.7500 0.2443", "O": "0.2175 0.2128 0.0008; 0.0031 0.2036 0.2966; 0.3095 0.0000 0.2782; 0.2940 0.2856 0.5006; 0.9983 0.2835 0.7020; 0.2227 0.0000 0.7076; 0.2175 0.7872 0.0008; 0.0031 0.7964 0.2966; 0.1986 0.5000 0.2323; 0.2940 0.7144 0.5006; 0.9983 0.7165 0.7020; 0.2793 0.5000 0.7833; 0.7854 0.3012 0.9983; 0.4988 0.3028 0.2097; 0.7116 0.0000 0.1891; 0.7040 0.2011 0.5010; 0.4998 0.2110 0.7930; 0.7934 0.0000 0.7796; 0.7854 0.6988 0.9983; 0.4988 0.6972 0.2097; 0.7862 0.5000 0.3192; 0.7040 0.7989 0.5010; 0.4998 0.7890 0.7930; 0.6970 0.5000 0.7140"}}, "run_times": ["a search with the learned potential PET-MAD, 3 runs (20 to 40 atoms): 88 to 214 s each on 16 vCPUs (AMD EPYC).", "PBEsol relaxation in VASP, 4 runs (40 atoms): 198 to 236 s each on 32 vCPUs (AMD EPYC).", "PBEsol forces on displaced atoms in VASP, 8 runs (40 atoms): 701 to 1,383 s each on 32 vCPUs (AMD EPYC, Intel Xeon).", "r²SCAN+rVV10 relaxation in VASP (40 atoms): 846 s on 32 vCPUs (AMD EPYC).", "PBEsol permittivity and Born charges by perturbation theory in VASP, 2 runs (40 atoms): 784 to 1,073 s each on 32 vCPUs (AMD EPYC).", "r²SCAN+rVV10 forces on displaced atoms in VASP, 3 runs (40 atoms): 580 to 1,014 s each on 32 vCPUs (AMD EPYC, Intel Xeon).", "r²SCAN+rVV10 relaxation under constant forces in VASP (40 atoms): 844 s on 32 vCPUs (Intel Xeon).", "r²SCAN+rVV10 levels on a fine mesh in VASP (40 atoms): 335 s on 32 vCPUs (Intel Xeon).", "PBEsol relaxation under constant forces in VASP (40 atoms): 265 s on 32 vCPUs (Intel Xeon).", "PBEsol levels on a fine mesh in VASP, 2 runs (40 atoms): 342 to 383 s each on 32 vCPUs (AMD EPYC).", "LDA relaxation in VASP (40 atoms): 136 s on 32 vCPUs (AMD EPYC).", "LDA forces on displaced atoms in VASP (40 atoms): 807 s on 32 vCPUs (AMD EPYC).", "LDA permittivity and Born charges by perturbation theory in VASP (40 atoms): 1,087 s on 32 vCPUs (AMD EPYC).", "LDA relaxation under constant forces in VASP (40 atoms): 190 s on 32 vCPUs (AMD EPYC).", "LDA levels on a fine mesh in VASP (40 atoms): 418 s on 32 vCPUs (AMD EPYC).", "HSE06 single point in VASP, 3 runs (20 to 40 atoms): 238 to 605 s each on 32 vCPUs (AMD EPYC, Intel Xeon).", "dielectric-dependent hybrid single point in VASP (40 atoms): 664 s on 32 vCPUs (AMD EPYC).", "PBEsol relaxation in VASP, 4 runs (20 atoms): 72 to 145 s each on 16 vCPUs (AMD EPYC, Intel Xeon).", "PBEsol forces on displaced atoms in VASP, 4 runs (20 atoms): 243 to 636 s each on 16 vCPUs (AMD EPYC, Intel Xeon).", "r²SCAN+rVV10 relaxation in VASP, 2 runs (20 atoms): 420 to 630 s each on 16 vCPUs (AMD EPYC).", "PBEsol permittivity and Born charges by perturbation theory in VASP, 2 runs (20 atoms): 324 to 872 s each on 16 vCPUs (AMD EPYC).", "r²SCAN+rVV10 forces on displaced atoms in VASP, 5 runs (20 atoms): 353 to 1,066 s each on 16 vCPUs (AMD EPYC, Intel Xeon).", "LDA relaxation in VASP, 2 runs (20 atoms): 111 to 141 s each on 16 vCPUs (AMD EPYC).", "LDA forces on displaced atoms in VASP, 3 runs (20 atoms): 150 to 623 s each on 16 vCPUs (AMD EPYC, Intel Xeon).", "PBEsol levels on a fine mesh in VASP, 2 runs (20 atoms): 95 to 107 s each on 16 vCPUs (AMD EPYC, Intel Xeon)."]}